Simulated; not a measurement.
{"formula": "AgCuAl2S4", "space_group": "I-42m", "property": "vacancy", "of": {"defect": "S vacancy", "charge": 0}, "method": {"name": "r²SCAN supercell, relaxed in a fixed cell", "program": "dft", "known_error": "In 25 pure metals the vacancy's energy was 0.3 eV from the measured one on average and up to 1.1 eV off, and five vacancies other than O's in compounds with a gap were 0.2 to 1.1 eV too low; no alloy or metallic compound was checked, and of magnetic compounds only two oxides, whose O vacancies were 0.3 and 0.9 eV too high."}, "notes": ["It is in a supercell of 64 atoms that repeats every 10.6 Å.", "In the compound the chemical potential of S is at most its element's, and wherever it is lower, the vacancy costs less by as much.", "Only the neutral defect was calculated, though in a crystal with a gap a charged one may cost less.", "The remaining notes are on the crystal's structure and ground state.", "r²SCAN puts Cu's and Ag's filled d levels too high, so such a compound's gap is typically 0.6 to 1.1 eV too narrow, and can close."], "values": {"formation_energy_with_its_atom_put_in_its_element_eV": 3.06, "the_same_with_no_atom_moved_eV": 4.46, "element_as": "orthorhombic S₈ (space group Fddd)", "change_of_net_moment_muB": 0.0}, "structure": {"cell": {"a": 5.307, "c": 11.192}, "sites": [["Ag", "2a", 0, 0, 0], ["Cu", "2b", 0, 0, 0.5], ["Al", "4d", 0, 0.5, 0.25], ["S", "8i", 0.2329, 0.2329, 0.3651]], "relaxed_in": "r²SCAN", "starting_structure": "a calculated one from the Alexandria database"}, "ground_state": {"method": "r²SCAN", "program": "dft", "energy_above_hull_meV_per_atom": 39, "magnetic_order": "none"}, "notes_on_the_results": {"notes": ["Relaxing moves the nearest atoms: 2 Al by 0.14 Å inwards; 1 Cu by 0.15 Å inwards; 1 Ag by 1.33 Å inwards. The distances that shorten by 0.4 Å or more, to under 3.6 Å, are 1 Ag–Cu from 3.75 to 2.71 Å and 2 Ag–Al from 3.86 to 2.67 Å.", "The crystal's gap in r²SCAN is 1.82 eV, and the vacancy leaves 2.0 empty states in it, about 1.3 eV above the valence band. Its filled levels lie in the valence band or near it, so any electrons that it frees lie that low, which doesn't rule out a deep donor.", "A learned potential (PET-OMat) gave DFT its first guess, and found no other low minimum by pushing the atoms around this vacancy. DFT also started from the undistorted crystal, and that gave the form that counts. Also relaxed: the same site from its first guess, 0.04 eV higher (its largest move is Cu's 1.12 Å and its shortest new contact is Ag–Cu at 2.49 Å)."]}, "run_times": {"this_property": ["The learned potential PET-OMat, relaxations of a supercell with a vacancy (63 atoms, 1 defect position): 63 s on 16 vCPUs (AMD EPYC).", "r²SCAN relaxation in a fixed cell, 3 runs (9 k-points): from 28 s (64 atoms, 5 steps) to 57 s (63 atoms, 6 steps) on 16 vCPUs (AMD EPYC), summing to 2.3 min.", "r²SCAN single point, 7 runs (63 atoms): from 18 s (9 k-points) to 59 s (9 k-points, spin-polarised) on 16 vCPUs (AMD EPYC), summing to 3.7 min.", "r²SCAN single point, 2 runs (8 atoms): 7 s (72 k-points) and 11 s (128 k-points) on 4 vCPUs.", "Together these used 1.9 vCPU-hours.", "Its runs, timed or not, include those on the perfect crystal, but not any shared ones behind its element's energy."]}}